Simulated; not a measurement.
{"formula": "BaMg2Sb2", "space_group": "P-3m1", "property": "point defect", "of": {"defect": "interstitial H"}, "method": {"name": "r²SCAN+rVV10 supercell at one k-point, searched from several starting structures in PBEsol, corrected for its size, and set against HSE06's band edges", "program": "VASP 6.6.1, with our DFT code for the band edges and the permittivity, and pydefect 0.10.1 for the correction", "known_error": "Hydrogen's levels were 0.07 eV from measured ones on average in eight semiconductors; formation energies were 0.5 eV off for Schottky and Frenkel pairs, nearly all in halides, and a like calculation of neutral oxygen vacancies was 0.8 eV off."}, "notes": ["Charges from +1 to −1 were calculated, in a supercell of 50 atoms whose images lie 11.6 Å apart. There, at one mean-value k-point, away from Γ, VASP relaxed ten defect structures with PBEsol, and then, with r²SCAN+rVV10, the best at each charge that the defect held. A relaxation stops, often at its first step in the second functional, once it is predicted to gain under 4 meV more in the first or 8 meV in the second, and that gain is counted. One that runs out of steps may have up to 50 meV left. The size correction (after Kumagai and Oba) uses a static permittivity of 13.7 to 15.5 by axis.", "H₂ is taken as no richer than at 1000 K and 1 bar, and all else is at 0 K.", "Only its likeliest places were calculated, so a lower one may have been missed. Only the nearest neighbours are listed, so longer bonds may be left out.", "The remaining notes are on the crystal's structure and ground state.", "Without spin–orbit coupling, a narrow gap in r²SCAN+rVV10 of a compound of Sb, Te, Hg or Tl can be too wide as well as too narrow.", "With spin–orbit coupling a gap in r²SCAN+rVV10 is usually too narrow, so it needn't be nearer the real one than the gap without."], "caution": "Some of these results are doubtful; see the notes after them.", "structure": {"cell": {"a": 4.773, "c": 8.145}, "sites": [["Ba", "1a", 0, 0, 0], ["Mg", "2d", "1/3", "2/3", 0.3764], ["Sb", "2d", "1/3", "2/3", 0.7316]], "relaxed_in": "r²SCAN+rVV10", "starting_structure": "a measured one from the Crystallography Open Database"}, "values": {"host_band_gap_eV": 1.36, "stable_charges": [1, -1], "transition_levels": [{"charges": "+1/-1", "above_valence_band_eV": 0.41, "below_conduction_band_eV": 0.95}], "formation_energy_with_fermi_level_at_valence_band_top_eV": {"+1": 1.14, "-1": 1.96}, "formation_energy_with_fermi_level_in_mid_gap_eV": 1.28, "growth_for_these_energies": {"favours_the_defect": "most", "chemical_potentials_from_elements_at_0_K_eV": {"H": -0.71}, "in_equilibrium_with": ["H₂ gas at 1000 K and 1 bar"]}}, "ground_state": {"method": "r²SCAN+rVV10", "program": "our DFT code", "energy_above_hull_meV_per_atom": 0, "magnetic_order": "none"}, "notes_on_the_results": {"notes": ["Aligned by the mean electrostatic potential, HSE06's valence-band top lies 0.17 eV below r²SCAN+rVV10's, and its conduction-band bottom 0.09 eV above r²SCAN+rVV10's, whose gap is 1.10 eV with the supercell's settings. These values leave out spin–orbit coupling, which narrows the ground state's gap by 0.21 eV. Unless it is said below, a deep level stays put while those edges move, so its depth changes by that edge's shift.", "The level (+1/−1) takes more than one electron at once (negative U), and there the charge 0 lies 0.31 eV higher with its hole self-trapped (and its self-interaction taken out).", "At a charge of +1, it has 1 Sb at 1.79 Å and 1 Mg at 2.11 Å. At a charge of −1, it has 1 Mg at 1.96 Å and 3 Ba at 2.69 Å.", "These further numbers aren't settled. The distortion that traps the hole costs 0.47 eV, so that its light would peak at 0.78 eV.", "With the Fermi level at the valence-band top, the formation energy is 1.86 eV at a charge of 0. By these runs that charge is never stable.", "The remaining notes are on the crystal's structure and ground state.", "Learned potentials relaxed some other structures of this formula and put them higher, and DFT didn't calculate them, so one may still be lower."]}, "run_times": {"this_property": ["Our DFT code, r²SCAN single point, 2 runs (5 atoms): 6 s (75 k-points) and 9 s (288 k-points) on 4 vCPUs.", "Our DFT code, r²SCAN single point with band energies, 3 runs (5 atoms, 75 k-points): from 7 s (bands at 18 k-points) to 12 s (bands at 68 k-points) on 4 vCPUs (AMD EPYC), summing to 30 s.", "Our DFT code, HSE06 single point with band energies (5 atoms, 144 k-points, bands at 2 k-points): 50 s on 16 vCPUs (AMD EPYC).", "Our DFT code, r²SCAN single point with band energies (5 atoms, 144 k-points, bands at 4 k-points): 7 s on 4 vCPUs (AMD EPYC).", "Our DFT code, r²SCAN DFPT Γ-point phonons, permittivity and Born charges with their ground state (5 atoms, 144 k-points, 405-point k-mesh for the density and further k-points of its own for the field's response): 33 s on 16 vCPUs (AMD EPYC).", "pydefect, finite-size charge corrections, 13 runs: 2 to 4 s each on 4 vCPUs, summing to 29 s.", "Its runs, timed or not, include those on the perfect crystal, and any on an element, but not those behind its hull of competing phases."]}}